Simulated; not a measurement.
{"formula": "La2CuAu4Al3", "space_group": "P-4m2", "property": "relaxed structure and formation energy", "method": {"name": "r²SCAN", "program": "our DFT code", "known_error": "On alloys and other crystals with few anions or none in our tests, it missed measured formation enthalpies by 0.05 eV per atom and volumes by 1.5% on average. Its competing phases and elements may have used any of our builds. Put on one zero, their energies agreed within 0.13 meV per atom in nine of ten, but about one magnetic run in fifty ended in another state."}, "notes": ["A learned potential took the relaxation's first steps, and DFT finished it. No distortion of lower symmetry was looked for, except any that an order of spins or orbitals brings, so the crystal may be unstable against one.", "The values with spin–orbit coupling rest on a further run, with no atom moved. All the others leave it out. In our tests on six compounds, our DFT code and VASP differed by 0.01 eV per atom on average in the coupling's effect on the formation energy.", "The hull is built from a list of measured and predicted phases of these elements, in the same method. Most of those were relaxed by a learned potential and then loosely by DFT, which in a few left the potential's cell as it was.", "In our tests the cohesive energies of 22 transition metals missed by 0.4 eV per atom on average, and a compound carries its elements' errors in proportion.", "The states at the Fermi level are averaged over about 0.1 eV.", "A label such as Au1 counts that element's sites, in the structure's order.", "The formation energy is relative to double hcp La, fcc Cu, fcc Au and fcc Al.", "Our list of phases has no other structure of this formula, so none was compared."], "values": {"formation_energy_eV_per_atom": -0.716, "energy_above_hull_meV_per_atom": 41, "cohesive_energy_eV_per_atom": 4.34, "band_gap_eV": 0.0, "states_at_fermi_level_per_eV_per_atom": 0.48, "unenhanced_sommerfeld_coefficient_mJ_per_K2_per_mol_of_atoms": 1.12, "density_g_per_cm3": 9.76, "volume_Å3_per_atom": 20.58, "magnetic_order": "none", "formation_energy_with_spin_orbit_eV_per_atom": -0.746, "band_gap_with_spin_orbit_eV": 0.0, "states_at_fermi_level_with_spin_orbit_per_eV_per_atom": 0.47, "dimensions_of_bonding": 3, "is_polar": false, "nearest_neighbours_Å": {"Au–Al": 2.52, "Cu–Au": 2.59, "La–Cu": 3.34}, "neighbours": {"La": "2 Cu at 3.34 Å, 6 Al (2 at 3.34 and 4 at 3.44 Å) and 8 Au (4 at 3.38 and 4 at 3.46 Å)", "Cu": "4 Au at 2.59 Å, 4 Al at 3.17 Å and 4 La at 3.34 Å", "Au1 and Au2": "4 Al at 2.60 Å, 4 Au at 3.17 Å and 4 La at 3.46 Å [distorted cuboctahedron]", "Au3": "3 Al (1 at 2.52 and 2 at 2.59 Å), 2 Cu at 2.59 Å and 4 La at 3.38 Å", "Al1": "4 Au at 2.59 Å, 4 Cu at 3.17 Å and 4 La at 3.34 Å", "Al2": "5 Au (1 at 2.52 and 4 at 2.60 Å) and 4 La at 3.44 Å"}, "lowest_mixture_of_other_formulas": [{"formula": "LaAu2Al2", "space_group": "P4/nmm", "share_of_atoms": 0.675, "formation_energy_eV_per_atom": -0.83, "structure_is_by_analogy": true}, {"formula": "LaAu2", "space_group": "Imma", "share_of_atoms": 0.195, "formation_energy_eV_per_atom": -0.883, "structure_is_from": "the Materials Project"}, {"formula": "Cu10Al3", "space_group": "P6_3/m", "share_of_atoms": 0.13, "formation_energy_eV_per_atom": -0.188, "structure_is_by_analogy": true}], "energy_above_that_mixture_meV_per_atom": 41}, "structure": {"cell": {"a": 4.482, "c": 10.245}, "sites": [["La", "2g", 0, 0.5, 0.2424], ["Cu", "1a", 0, 0, 0], ["Au", "1c", 0.5, 0.5, 0.5], ["Au", "1d", 0, 0, 0.5], ["Au", "2g", 0, 0.5, 0.8736], ["Al", "1b", 0.5, 0.5, 0], ["Al", "2g", 0, 0.5, 0.6279]], "relaxed_in": "r²SCAN", "before_relaxation": {"source": "a calculated one from the Alexandria database", "space_group": "P-4m2", "cell": {"a": 4.514, "c": 10.307}, "sites": [["La", "2g", 0, 0.5, 0.2426], ["Cu", "1a", 0, 0, 0], ["Au", "1c", 0.5, 0.5, 0.5], ["Au", "1d", 0, 0, 0.5], ["Au", "2g", 0, 0.5, 0.8725], ["Al", "1b", 0.5, 0.5, 0], ["Al", "2g", 0, 0.5, 0.628]]}}, "notes_on_the_results": {"notes": ["No lower state came from starting with parallel or opposed spins."]}, "run_times": {"relaxation_and_ground_state": ["The learned potential PET-MAD, first guess at the structure, which DFT may not use (10 atoms): 12 s on 4 vCPUs (AMD EPYC).", "Our DFT code, r²SCAN single point, 8 runs (10 atoms): from 8 s (192 k-points, light settings) to 45 s (192 k-points, spin-polarised, light settings) on 4 vCPUs (AMD EPYC), summing to 2.6 min.", "Our DFT code, r²SCAN single point, 4 runs (20 atoms, spin-polarised, light settings): from 17 s (98 k-points) to 32 s (96 k-points) on 16 vCPUs (AMD EPYC), summing to 91 s.", "Our DFT code, r²SCAN relaxation (10 atoms, 196 k-points, 4 steps): 11 s on 16 vCPUs (AMD EPYC).", "Our DFT code, r²SCAN single point with band energies (10 atoms, 216 k-points, bands at 121 k-points): 14 s on 16 vCPUs (AMD EPYC).", "Our DFT code, r²SCAN single point with density of states (10 atoms, 147 k-points, 1,176-point k-mesh for the density of states): 9 s on 16 vCPUs (AMD EPYC).", "Our DFT code, r²SCAN+SOC single point with density of states (10 atoms, 147 k-points, 1,176-point k-mesh for the density of states): 38 s on 16 vCPUs (AMD EPYC).", "Together these used 55 vCPU-minutes."]}}